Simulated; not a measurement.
{"formula": "Ba2ZrTiO6", "space_group": "Fm-3m", "property": "band gap under pressure", "method": {"name": "r²SCAN, from cells of slightly less and more volume with the shape and atoms relaxed, at 0 K", "program": "dft", "known_error": "In our tests of r²SCAN on nine mostly stiff crystals without moments, the gap's dE/d ln V was on average 1.0 eV from the measured one and its dE/dP 7 meV per GPa, though a soft crystal's error per GPa can be many times that."}, "notes": ["The remaining notes are on the crystal's structure and ground state.", "The gap in r²SCAN is typically 20 to 30% too narrow, by our tests."], "structure": {"cell": {"a": 8.191}, "sites": [["Ba", "8c", 0.25, 0.25, 0.25], ["Zr", "4a", 0, 0, 0], ["Ti", "4b", 0.5, 0.5, 0.5], ["O", "24e", 0.2573, 0, 0]], "relaxed_in": "r²SCAN", "starting_structure": "a calculated one from the Open Quantum Materials Database"}, "values": {"gap_slope_with_pressure_meV_per_GPa": 17.7, "gap_slope_with_log_volume_eV": -3.04, "least_direct_gap_slope_with_log_volume_eV": -3.04, "hydrostatic_bulk_modulus_GPa": 172}, "ground_state": {"method": "r²SCAN", "program": "dft", "energy_above_hull_meV_per_atom": 1, "band_gap_eV": 2.81, "magnetic_order": "none"}, "notes_on_the_results": {"notes": ["With 2% less and more volume (steps of 0.02 in ln V), and the shape and atoms relaxed, the pressure changes by +3.60 and −3.29 GPa, which is a bulk modulus of 172 GPa.", "The r²SCAN gap changes by +61 meV when squeezed and by −61 meV when stretched, so dE/d ln V is −3.04 eV and dE/dP is 17.7 meV per GPa.", "The gap stays direct, so the least direct gap has nearly the same slope."]}, "run_times": {"this_property": ["r²SCAN relaxation in a fixed cell, 3 runs (10 atoms, 7×7×7 k-mesh): from 6 s (2 steps) to 10 s (3 steps) on 4 vCPUs (AMD EPYC), summing to 24 s.", "r²SCAN single point with band energies, 3 runs (10 atoms, 4×4×4 k-mesh, bands at 22 k-points): 5 to 6 s each on 4 vCPUs (AMD EPYC), summing to 16 s.", "Together these used 2.7 vCPU-minutes."]}}